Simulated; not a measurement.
{"formula": "LaGa2Al", "space_group": "Cmcm", "property": "Bader charges", "method": {"name": "r²SCAN, with Bader's analysis of the density", "program": "our DFT code", "known_error": "In our tests on over 100 crystals, our DFT code's and VASP's mean charges of an element differed by 0.01 e in the median, and by about 0.3 e at most, in perchlorates, where our DFT code's match a calculation with all the electrons."}, "notes": ["A Bader charge is not an oxidation state: in a salt it's usually smaller, and in an alloy it also counts how the atoms share the space.", "Our own script averages the atoms' charges, and gives any maximum of the density on a bond between two like atoms of a non-metal or metalloid to those atoms.", "Electrons between the atoms, as in an electride, count as an atom's unless the density has a maximum there."], "structure": {"cell": {"a": 6.719, "b": 11.576, "c": 4.496}, "sites": [["La", "4c", 0, 0.1659, 0.25], ["Ga", "8g", 0.2079, 0.4266, 0.25], ["Al", "4c", 0, 0.6277, 0.25]], "relaxed_in": "r²SCAN", "starting_structure": "a calculated one from the Open Quantum Materials Database"}, "values": {"mean_charges_e": {"La": 1.36, "Ga": -0.84, "Al": 0.32}, "mean_basin_volumes_Å3": {"La": 23.6, "Ga": 23.1, "Al": 17.7}}, "ground_state": {"method": "r²SCAN", "program": "our DFT code", "energy_above_hull_meV_per_atom": 62, "magnetic_order": "none"}, "notes_on_the_results": {"notes": ["The remaining notes are on the crystal's structure and ground state.", "The crystal lies 62 meV per atom above another structure of this formula, one built by analogy with a form of LaZn₂Al, in space group C2/m."]}, "run_times": {"this_property": ["Our DFT code, r²SCAN single point with Bader charges (8 atoms, 480 k-points): 24 s on 4 vCPUs (AMD EPYC)."]}}